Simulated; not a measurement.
{"formula": "Rb2K2Au2O", "space_group": "Immm", "property": "spin–orbit splittings at the band edges", "method": {"name": "r²SCAN with spin–orbit coupling", "program": "dft", "known_error": "In our tests on 11 semiconductors with no atom heavier than tellurium, r²SCAN's split-off energies were typically 5% under the measured ones (in Carrier and Wei, arXiv:cond-mat/0403409), while its gaps are usually too narrow, and its spin splittings have had only one test against measurement (Sakano et al., arXiv:1205.3005)."}, "notes": ["The bands, and so the gap, were made self-consistent with spin–orbit coupling, with no atom moved.", "The crystal has an inversion, which with time reversal keeps every level twofold, so no band's spins are split.", "Coordinates of k are in the reciprocal axes of the conventional cell.", "The remaining notes are on the crystal's structure and ground state.", "In an intermetallic compound, boride, carbide or silicide of a transition metal, the gap in r²SCAN can be too wide as well as too narrow."], "values": {"r²SCAN_gap_without_the_coupling_eV": 0.98, "r²SCAN_gap_with_the_coupling_eV": 0.94, "valence_top_at": "zone-boundary point k = (0.5, 0, 0.5)", "conduction_bottom_at": "near k = (0, 0.35, 0.98)", "valence_spin_splitting_meV": 0, "valence_spin_splitting_coefficient_α_eV_Å": 0, "conduction_spin_splitting_meV": 0, "conduction_spin_splitting_coefficient_α_eV_Å": 0}, "structure": {"cell": {"a": 4.255, "b": 7.237, "c": 14.688}, "sites": [["Rb", "4g", 0, 0.2483, 0], ["K", "4i", 0, 0, 0.3269], ["Au", "4j", 0.5, 0, 0.1569], ["O", "2c", 0.5, 0.5, 0]], "relaxed_in": "r²SCAN", "starting_structure": "a calculated one from the Alexandria database"}, "ground_state": {"method": "r²SCAN", "program": "dft", "energy_above_hull_meV_per_atom": 64, "magnetic_order": "none"}, "notes_on_the_results": {"notes": ["Without the coupling, neither edge is a threefold level that lies clear of the other bands, so no split-off energy is given."]}, "run_times": {"this_property": ["r²SCAN+SOC single point with band energies (7 atoms, 64 k-points, with a search for the band edges over many further k-points): 11 s on 16 vCPUs (Intel Xeon)."]}}